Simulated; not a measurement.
{"formula": "Sr2AlVO5", "space_group": "Ima2", "property": "effective masses", "method": {"name": "r²SCAN+U without spin–orbit coupling or phonons, as the bare bands' conductivity masses, averaged over each edge's carriers at 300 K", "program": "The DFT code and BoltzTraP2 26.3.1"}, "notes": ["A carrier's mass is the harmonic mean over directions.", "The distance to the next band is the least at one k-point, among the states within 0.1 eV of the edge.", "The moments are held in their order, which a real crystal may have lost at 300 K. Another order, even of nearly the same energy, can halve or double a heavy mass.", "Values are capped at 50 mₑ. A heavier mass is only rough, and the interpolation's noise can make it far too light.", "These masses can depend strongly on the U, and with the same U two codes differed by a quarter in one of our tests. Real carriers in such a crystal may hop as small polarons, which are left out.", "Coordinates of k are in the reciprocal axes of the conventional cell.", "The remaining notes are on the crystal's structure and ground state.", "In our tests on oxides, the gap in r²SCAN with a U missed measured ones by 0.5 eV on average, and was about as often too wide as too narrow.", "r²SCAN+U can choose the wrong magnetic order, or give one to a crystal that really has none."], "caution": "Some of these results are doubtful; see the notes after them.", "values": {"electron_mass_mₑ": 1.1, "electron_masses_by_direction_mₑ": {"along c": 0.71, "along b": 0.79, "along a": "over 50"}, "electron_density_of_states_mass_mₑ": 2.5, "effective_density_of_conduction_states_at_300_K_per_cm3": 9.9e+19, "conduction_bottom_at": "Γ", "distance_to_the_next_conduction_band_of_its_spin_eV": 1.3, "hole_mass_mₑ": 16, "hole_masses_by_direction_mₑ": {"along c": 7.6, "along b": 20, "along a": "over 50"}, "hole_density_of_states_mass_mₑ": 15, "effective_density_of_valence_states_at_300_K_per_cm3": 1.5e+21, "valence_top_at": "zone-boundary point k = (0.5, 0, 0.5)", "distance_to_the_next_valence_band_of_its_spin_eV": 0.02}, "structure": {"cell": {"a": 14.97, "b": 5.721, "c": 5.501}, "sites": [["Sr", "8c", 0.1136, 0.0183, 0], ["Al", "4b", 0.25, 0.5737, 0.023], ["V", "4a", 0, 0, 0.4948], ["O", "4b", 0.25, 0.6802, 0.3263], ["O", "8c", 0.0098, 0.7481, 0.2478], ["O", "8c", 0.1461, 0.0606, 0.4833]], "relaxed_in": "r²SCAN+U (U = 1 eV on V)", "starting_structure": "a guess, made by putting other elements into another crystal's structure, and relaxing or resizing it with learned potentials"}, "ground_state": {"method": "r²SCAN+U", "program": "dft", "energy_above_hull_meV_per_atom": 0, "magnetic_order": "antiferromagnetic"}, "notes_on_the_results": {"notes": ["Electrons, whose edge lies at Γ: 0.71 mₑ along c, 0.79 along b and 3500 along a, with a harmonic mean of 1.12. Their density-of-states mass, with all bands and valleys, is 2.50 mₑ. At the edge's own wavevector, the next band of its spin lies 1.31 eV higher. Among the states within 0.1 eV of the edge, that vertical distance falls to about 1.30 eV.", "Holes, whose edge lies at the zone-boundary point k = (0.5, 0, 0.5): 7.56 mₑ along c, 19.9 along b and 300 along a, with a harmonic mean of 16.1. Their density-of-states mass, with all bands and valleys, is 15.3 mₑ. At the edge's own wavevector, the next band of its spin lies 0.15 eV lower. Among the states within 0.1 eV of the edge, that vertical distance falls to about 0.02 eV.", "The gap of these bands, 1.09 eV, is well under HSE06's, 2.46, but HSE06 can overstate the gaps of such compounds, so either may be the nearer."], "on_the_method": {"known_error": "We have no test on magnets or on bands as narrow as its holes', whose masses depend strongly on the functional and the U, and whose real carriers often hop as small polarons."}}, "run_times": {"this_property": ["r²SCAN+U single point with band energies, 5 runs (18 atoms, 200 k-points, spin-polarised): from 40 s (bands at 69 k-points) to 87 s (bands at 320 k-points) on 16 vCPUs (AMD EPYC), summing to 5.6 min.", "BoltzTraP2, band interpolation and Boltzmann transport (18 atoms, 6 bands, 578 irreducible k-points): 8 s on 4 vCPUs (AMD EPYC).", "Together these used 90 vCPU-minutes."]}}